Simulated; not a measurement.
{"formula": "RbHgNpTe3", "space_group": "Cmcm", "property": "electric field gradients and quadrupole couplings", "method": {"name": "r²SCAN+rVV10", "program": "dft", "known_error": "These runs use the DFT code's usual PAW data, as the ground state did."}, "notes": ["The gradients are for atoms at rest. Vzz is the tensor's principal value of largest size. A coupling is the size of eQVzz/h, for the isotope's tabulated quadrupole moment Q (Stone, IAEA, INDC(NDS)-0833, 2021). A site's number counts its element's sites in the structure's order.", "Spin–orbit coupling is left out, which can move the gradients at and beside Hg, Np and Te. In our tests it moved some heavy elements' by next to nothing, and Bi's in Bi₂Se₃ by over half.", "We haven't compared a gradient at Hg with measurement, so the known error doesn't cover it.", "The gradients are those of the magnetic state, whose order, uneven filling of the orbitals or slight distortion can give a site a gradient or an asymmetry that the structure's symmetry forbids. Where it makes a site's atoms differ, the largest is given. An NQR line leaves out the hyperfine field of that order, which would split it.", "The remaining notes are on the crystal's structure and ground state.", "A partly filled 5f shell has several states in r²SCAN, and a calculation can end in one that is up to 0.1 eV per atom above the lowest, with another gap and another ranking of the magnetic orders.", "The ground state's moments on neptunium are the spins alone, without the orbital moments that spin–orbit coupling brings. The real moments on neptunium, and their order, may be quite different, or they may vanish.", "The ground state's two gaps alone don't show whether spin–orbit coupling has inverted the bands.", "With moments on an open 5f shell, the gap in r²SCAN+rVV10 was typically one to two thirds of HSE06's in our tests, both without spin–orbit coupling, which may narrow them.", "With spin–orbit coupling a gap in r²SCAN+rVV10 is usually too narrow, unless the bands are inverted, so it needn't be nearer the real one than the gap without.", "r²SCAN+rVV10 can choose the wrong magnetic order, or give one to a crystal that really has none."], "caution": "Some of these results are doubtful; see the notes after them.", "values": {"sites": {"Rb": {"Vzz_1e21_V_per_m2": 0.4, "asymmetry": 0.84, "isotope": "87Rb", "quadrupole_coupling_size_MHz": 1.28, "highest_NQR_line_MHz": 0.71}, "Hg": {"Vzz_1e21_V_per_m2": -13.9, "asymmetry": 0.51, "Vzz_axis": "along c", "isotope": "201Hg", "quadrupole_coupling_size_MHz": 130, "highest_NQR_line_MHz": 67.8}, "Np": {"Vzz_1e21_V_per_m2": null}, "Te1": {"Vzz_1e21_V_per_m2": -24.7, "asymmetry": 0.76}, "Te2": {"Vzz_1e21_V_per_m2": 38.7, "asymmetry": 0.01}}}, "structure": {"cell": {"a": 4.56, "b": 15.909, "c": 11.896}, "sites": [["Rb", "4c", 0, 0.2473, 0.25], ["Hg", "4c", 0, 0.5418, 0.25], ["Np", "4a", 0, 0, 0], ["Te", "4c", 0, 0.9274, 0.25], ["Te", "8f", 0, 0.3659, 0.5504]], "relaxed_in": "r²SCAN+rVV10", "starting_structure": "a calculated one from the Open Quantum Materials Database"}, "ground_state": {"method": "r²SCAN+rVV10", "program": "dft", "energy_above_hull_meV_per_atom": 0, "magnetic_order": "ferromagnetic", "kind_of_order_is_decided_in_this_method": false}, "notes_on_the_results": {"notes": ["In 10²¹ V/m², Vzz comes out as +14.2 (asymmetry 0.00) at Np. That isn't given as a value, since the f shell may be partly filled, and this calculation can't be relied on for which of its orbitals are filled.", "Where the asymmetry is near 1, Vzz's sign and axis say little.", "The remaining notes are on the crystal's structure and ground state.", "The crystal's relaxation began in space group P2_1/m with 12 atoms in the primitive cell, and ended within 0.03 Å of the higher symmetry of space group Cmcm.", "The magnetic order is undecided, since the lowest states are too close to rank with confidence.", "The gap depends on the order: in r²SCAN+rVV10 and on the same k-points, another state, with opposed spins and no net moment, has a gap that is 0.07 eV wider."]}, "run_times": {"this_property": ["r²SCAN+rVV10 single point with electric field gradients (12 atoms, 96 k-points, spin-polarised): 19 min on 4 vCPUs (Intel Xeon)."]}}